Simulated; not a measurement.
{"formula": "RbK2AlF6", "space_group": "P2_1/c", "property": "relaxed structure and formation energy", "method": {"name": "r²SCAN", "program": "dft", "known_error": "On oxides and halides in our tests, it missed measured formation enthalpies by 0.07 eV per atom and volumes by 1% on average. Its competing phases and elements may have used any of our builds. Put on one zero, their energies agreed within 0.13 meV per atom in nine of ten, but about one magnetic run in fifty ended in another state."}, "notes": ["A learned potential took the relaxation's first steps, and DFT finished it. No distortion of lower symmetry was looked for, except any that an order of spins or orbitals brings, so the crystal may be unstable against one.", "The hull is built from a list of measured and predicted phases of these elements, in the same method. Most of those were relaxed by a learned potential and then loosely by DFT, which in a few left the potential's cell as it was.", "A label such as F1 counts that element's sites, in the structure's order.", "The formation energy is relative to bcc Rb, bcc K, fcc Al and F₂ molecules.", "The gap of a halide in r²SCAN is typically 25 to 35% too narrow, by our tests."], "values": {"formation_energy_eV_per_atom": -3.411, "energy_above_hull_meV_per_atom": 32, "cohesive_energy_eV_per_atom": 4.54, "band_gap_eV": 7.3, "gap_is_direct": false, "least_direct_gap_eV": 7.41, "density_g_per_cm3": 3.09, "volume_Å3_per_atom": 16.35, "magnetic_order": "none", "dimensions_of_bonding": 3, "is_polar": false, "nearest_neighbours_Å": {"Al–F": 1.82, "K–F": 2.62, "Rb–F": 2.67}, "neighbours": {"Rb": "6 F (2 at 2.67, 2 at 2.71 and 2 at 2.78 Å) [RbF₆ octahedron, angles 83 to 97°]", "K": "8 F at 2.62 to 3.26 Å [1 more F at 3.62 Å]", "Al": "6 F (4 at 1.82 and 2 at 1.83 Å) [AlF₆ octahedron]", "F1": "1 Al at 1.82 Å, 3 K (1 at 2.64, 1 at 2.95 and 1 at 3.01 Å) and 1 Rb at 2.67 Å", "F2": "1 Al at 1.83 Å, 3 K (1 at 2.65, 1 at 2.80 and 1 at 3.26 Å) and 1 Rb at 2.78 Å", "F3": "1 Al at 1.82 Å, 2 K at 2.62 and 2.64 Å and 1 Rb at 2.71 Å"}, "shortest_distances_of_other_pairs_Å": {"Rb–K": 3.54, "K–Al": 3.59}, "lowest_mixture_of_other_formulas": [{"formula": "K3AlF6", "space_group": "I4/m", "share_of_atoms": 0.5, "formation_energy_eV_per_atom": -3.439, "structure_is_from": "the Materials Project"}, {"formula": "Rb2KAlF6", "space_group": "Fm-3m", "share_of_atoms": 0.5, "formation_energy_eV_per_atom": -3.445, "structure_is_from": "the Materials Project"}], "energy_above_that_mixture_meV_per_atom": 32}, "structure": {"cell": {"a": 6.027, "b": 6.322, "c": 10.46, "beta": 124.88}, "sites": [["Rb", "2a", 0, 0, 0], ["K", "4e", 0.2298, 0.0496, 0.7457], ["Al", "2d", 0.5, 0, 0.5], ["F", "4e", 0.2164, 0.1582, 0.4615], ["F", "4e", 0.2834, 0.7352, 0.929], ["F", "4e", 0.4057, 0.0555, 0.3045]], "relaxed_in": "r²SCAN", "before_relaxation": {"source": "a calculated one from the Alexandria database", "space_group": "P2_1/c", "cell": {"a": 6.138, "b": 6.39, "c": 10.674, "beta": 124.96}, "sites": [["Rb", "2a", 0, 0, 0], ["K", "4e", 0.2312, 0.0472, 0.7452], ["Al", "2d", 0.5, 0, 0.5], ["F", "4e", 0.2168, 0.1585, 0.4608], ["F", "4e", 0.2857, 0.7366, 0.9314], ["F", "4e", 0.4044, 0.053, 0.3047]]}}, "notes_on_the_results": {"notes": ["Another structure of this formula, one from the Materials Project in space group Fm-3m, lies 42 meV per atom above the crystal.", "No moments survive from a start with parallel spins.", "The band gap is indirect, from the zone-boundary point k = (0.5, 0, 0) to Γ. The least direct gap lies at Γ. Here k is in the reciprocal axes of the conventional cell."]}, "run_times": {"relaxation_and_ground_state": ["The learned potential PET-MAD, first guess at the structure, which DFT may not use (20 atoms): 12 s on 4 vCPUs (AMD EPYC).", "r²SCAN single point (20 atoms, 36 k-points, spin-polarised): 34 s on 4 vCPUs (Intel Xeon).", "r²SCAN single point (20 atoms, 120 k-points): 7 s on 16 vCPUs (AMD EPYC).", "r²SCAN relaxation (20 atoms, 36 k-points, 4 steps): 10 s on 16 vCPUs (Intel Xeon).", "r²SCAN single point with band energies, 2 runs (20 atoms, 36 k-points): 9 s (bands at 37 k-points) and 10 s (bands at 92 k-points) on 16 vCPUs.", "r²SCAN single point with band energies (20 atoms, 36 k-points, bands at 11 k-points): 26 s on 4 vCPUs (Intel Xeon).", "Together these used 14 vCPU-minutes."]}}